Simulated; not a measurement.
{"formula": "Cs5ReO6", "space_group": "C2/m", "property": "electric field gradients and quadrupole couplings", "method": {"name": "r²SCAN", "program": "dft", "known_error": "In our tests on 74 crystals, 83 quadrupole couplings of various elements lay typically 10% from the measured ones, and within 25% four times in five, though small ones can be far off."}, "notes": ["The gradients are for atoms at rest. Vzz is the tensor's principal value of largest size. A coupling is the size of eQVzz/h, for the isotope's tabulated quadrupole moment Q (Stone, IAEA, INDC(NDS)-0833, 2021). A site's number counts its element's sites in the structure's order. The gradients are calculated with harder PAW data than usual, which can change the gradients at elements other than Re by about a tenth.", "Spin–orbit coupling is left out, which can move the gradients at and beside Re. In our tests it moved some heavy elements' by next to nothing, and Bi's in Bi₂Se₃ by over half.", "The remaining notes are on the crystal's structure and ground state.", "The gap in r²SCAN is typically 20 to 30% too narrow, by our tests."], "structure": {"cell": {"a": 6.94, "b": 12.063, "c": 6.686, "beta": 109.79}, "sites": [["Cs", "2a", 0, 0, 0], ["Cs", "4g", 0, 0.3375, 0], ["Cs", "4h", 0, 0.1675, 0.5], ["Re", "2d", 0, 0.5, 0.5], ["O", "4i", 0.3358, 0, 0.6783], ["O", "8j", 0.1696, 0.3891, 0.6737]], "relaxed_in": "r²SCAN", "starting_structure": "a calculated one, made by putting other elements into a structure from the Materials Project or the Crystallography Open Database and relaxing it with the learned potential PET-OMat"}, "values": {"sites": {"Cs1": {"Vzz_1e21_V_per_m2": -30.6, "asymmetry": 0.24, "isotope": "133Cs", "quadrupole_coupling_size_MHz": 2.54, "highest_NQR_line_MHz": 0.541}, "Cs2": {"Vzz_1e21_V_per_m2": -18.4, "asymmetry": 0.4, "isotope": "133Cs", "quadrupole_coupling_size_MHz": 1.53, "highest_NQR_line_MHz": 0.322}, "Cs3": {"Vzz_1e21_V_per_m2": 20.1, "asymmetry": 0.02, "isotope": "133Cs", "quadrupole_coupling_size_MHz": 1.67, "highest_NQR_line_MHz": 0.358}, "Re": {"Vzz_1e21_V_per_m2": 4.04, "asymmetry": 0.24, "Vzz_axis": "towards a neighbouring O", "isotope": "187Re", "quadrupole_coupling_size_MHz": 189, "highest_NQR_line_MHz": 56.2}, "O1": {"Vzz_1e21_V_per_m2": 2.66, "asymmetry": 0.07, "isotope": "17O", "quadrupole_coupling_size_MHz": 1.65, "highest_NQR_line_MHz": 0.494}, "O2": {"Vzz_1e21_V_per_m2": 2.21, "asymmetry": 0.24, "isotope": "17O", "quadrupole_coupling_size_MHz": 1.37, "highest_NQR_line_MHz": 0.406}}}, "ground_state": {"method": "r²SCAN", "program": "dft", "energy_above_hull_meV_per_atom": 0, "magnetic_order": "none"}, "notes_on_the_results": {"notes": ["By Löwdin's projections, Re's d orbitals hold 4.50 electrons, and dxy + dx²−y² − (dxz + dyz)/2 − dz² is 0.00, with z along the axis of Vzz. These counts move charge from anions to cations, so they compare only between sites with like neighbours, and to about 0.03 electron. A positive imbalance makes Vzz more positive, but uneven p orbitals, which aren't counted, often outweigh it."]}, "run_times": {"this_property": ["r²SCAN single point with electric field gradients (12 atoms, 135 k-points, 800 eV cutoff): 1.8 min on 4 vCPUs (Intel Xeon).", "r²SCAN single point (12 atoms, 135 k-points): 35 s on 4 vCPUs (Intel Xeon).", "Together these used 9.4 vCPU-minutes."]}}